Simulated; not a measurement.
{"formula": "ScAlO3", "space_group": "Pnma", "property": "relaxed structure and ground state", "method": {"name": "revPBE+D3", "program": "dft", "in_general": "The crystal is relaxed with density functional theory in a plane-wave PAW code, using revPBE+D3, with spin. That is revPBE, a GGA functional, with the D3(BJ) correction for dispersion forces. DFT starts from a learned potential's guess (PET-MAD or PET-OMat) where that lies near the starting structure, and from the starting structure too where the guess goes far. A few collinear magnetic orders are tried wherever a moment survives, and the relaxation keeps the starting symmetry unless such an order lowers it. All this is at 0 K, for perfectly ordered crystals, without zero-point energy, spin–orbit coupling or a Hubbard U."}, "structure": {"cell": {"a": 5.229, "b": 7.221, "c": 4.929}, "sites": [["Sc", "4c", 0.0697, 0.25, 0.4781], ["Al", "4a", 0, 0, 0], ["O", "4c", 0.4554, 0.25, 0.6222], ["O", "8d", 0.194, 0.5621, 0.6902]], "relaxed_in": "revPBE+D3", "starting_structure": "a measured one from the Crystallography Open Database", "before_relaxation": {"space_group": "Pnma", "cell": {"a": 5.231, "b": 7.2, "c": 4.936}, "sites": [["Sc", "4c", 0.0701, 0.25, 0.4794], ["Al", "4a", 0, 0, 0], ["O", "4c", 0.455, 0.25, 0.6201], ["O", "8d", 0.1941, 0.5611, 0.6909]]}}, "values": {"volume_Å3_per_atom": 9.31, "density_g_per_cm3": 4.28, "formation_energy_eV_per_atom": -3.272, "band_gap_eV": 4.72, "least_direct_gap_eV": 4.87, "magnetic_order": "none"}, "measured": ["Measured at 293 K: a = 5.231 Å, b = 7.200 Å and c = 4.936 Å (Yamanaka et al., Journal of Mineralogical and Petrological Sciences 95, 182, 2000; COD 1544886). The relaxed volume is 0.1% larger. In the measured cell, the relaxed fractional coordinates put every atom within 0.02 Å of its measured place."], "notes_on_the_results": {"notes": ["Relaxed ScAlO₃: space group Pnma, 20 atoms in the primitive cell, 9.31 Å³ per atom, 4.28 g/cm³", "Neighbours: Sc has 8 O at 2.06 to 2.57 Å [1 more O at 3.02 Å]. Al has 6 O (2 at 1.89, 2 at 1.91 and 2 at 1.92 Å) [AlO₆ octahedron]. O1 has 2 Al at 1.92 Å and 2 Sc at 2.06 and 2.14 Å. O2 has 2 Al at 1.89 and 1.91 Å (142° apart) and 3 Sc (1 at 2.11, 1 at 2.32 and 1 at 2.57 Å). The shortest Sc–Al distance is 2.89 Å, Sc–Sc 3.45 Å and Al–Al 3.59 Å.", "Formation energy: −3.272 eV per atom, from hcp Sc (space group P6_3/mmc), fcc Al (space group Fm-3m) and O₂ molecules.", "Magnetism: no moments survive from a start with parallel spins.", "Band gap (revPBE+D3): 4.72 eV, indirect, from Γ to a point near k = (0, 0, 0.43). The least direct gap is 4.87 eV, at Γ. Here k is in the reciprocal axes of the conventional cell."]}, "run_times": {"this_calculation": ["revPBE+D3 single point, 2 runs (20 atoms): 7 s (216 k-points) and 12 s (72 k-points, spin-polarised) on 4 vCPUs (AMD EPYC).", "revPBE+D3 relaxation (20 atoms, 72 k-points, 7 steps): 25 s on 4 vCPUs (AMD EPYC).", "revPBE+D3 single point with band energies, 2 runs (20 atoms, 72 k-points): 7 s (bands at 30 k-points) and 12 s (bands at 91 k-points) on 4 vCPUs (AMD EPYC).", "s-dftd3, D3 dispersion energies at several volumes (20 atoms): 2 s on 4 vCPUs (Intel Xeon).", "Together these used 4.3 vCPU-minutes."]}}